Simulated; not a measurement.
{"property": "migration barrier of a dopant or an impurity", "host": "ZrN", "host_structure": "rock-salt", "guest": "H", "defect": "interstitial H", "definition": "The highest point of the lowest path that was found on which the guest can travel without end in at least one direction, counted from the defect's lowest form (a form is a relaxed local minimum). As for diffusion in equilibrium, the path needn't pass through that form, though a guest that starts there has to get out of it first. The guest may take a host atom's site while that atom stays beside it (within 3.3 Å for the lowest form, unless the path has a lower one, and about 4.7 Å on the way). It leaves out the energy to form the defect, and any trapping at others.", "method": "Plane-wave PAW DFT in our DFT code, on the host's r²SCAN lattice, with the supercell fixed and all atoms free. Forms were relaxed from many starts and joined by climbing-image elastic bands, in r²SCAN at 420 eV, in 128 sites with 2×2×2 k-points. In all it took 19 relaxations and 22 bands in r²SCAN. r²SCAN's barrier is from single points on the deciding structures, at 520 eV with 4×4×4 k-points. It has no spin polarisation. There is no zero-point, thermal, spin–orbit or added dispersion term.", "known_errors": "r²SCAN missed 13 measured barriers of H, C, N and O in elemental metals by 0.18 eV on average (at worst 0.60 too high). No compound was checked. The search can miss a lower form or path. A second one, with other random starts and twice the effort, moved 3 of 97 barriers by over 0.1 eV. VASP, on the same structures, came within 0.02 eV of 18 r²SCAN barriers of closed-shell defects in hosts with a gap, on average, and 0.11 at worst.", "migration_barrier_eV": {"r2SCAN": 1.34}, "r2SCAN_barrier_is_for_travel": "in all three dimensions", "directions": {"about": "These are r²SCAN's as relaxed, and those by extent count from form A. Directions and planes are in the conventional cell, and stand for their equivalents, which together may span more dimensions than one path does. All but the lowest had a lighter search, and so are upper bounds.", "r2SCAN_barriers_by_extent_of_travel_eV": {"in all three dimensions": 1.29}}, "path": {"about": "Structures and energies here are r²SCAN's as relaxed, before the final single points, and energies count from form A. A letter stands for all of a form's copies by symmetry, and a hop may be taken either way. Up to five of the lowest forms are listed, with those on the path. Other atoms than those named may lie well off their sites.", "forms": {"A": {"r2SCAN_energy_eV": 0.0, "is": "H between the sites. Nearest to the guest are 4 Zr at 1.95 to 1.97 Å and 4 N at 2.12 to 2.13 Å."}, "B": {"r2SCAN_energy_eV": 1.08, "is": "H between the sites. Nearest to the guest are 1 N at 1.11 Å and 3 Zr at 2.00 to 2.01 Å."}}, "hops": [{"hop": 1, "between": ["A", "A"], "largest_moves": "H by 2.3 Å", "r2SCAN_energies_along_it_eV": [0.0, 0.26, 0.98, 1.29, 0.97, 0.25, 0.01], "is_the_highest": true}], "a_sequence_of_hops_that_repeats": [1], "at_the_highest_saddle": "Nearest to the guest are 2 Zr at 1.71 Å and 2 N at 1.88 Å."}, "r2SCAN_as_relaxed_by_sites_in_the_supercell_eV": {"128": 1.29}, "structures": {"about": "The cells are the host's r²SCAN ones. The atoms are those within 4.5 Å of the guest, in Å from it, as r²SCAN relaxed them. The saddle needn't lie beside the lowest form.", "space_group": "Fm-3m (225)", "conventional_cell_ang": [[4.586, 0.0, 0.0], [0.0, 4.586, 0.0], [0.0, 0.0, 4.586]], "supercell_ang": [[0.0, 9.172, 9.172], [9.172, 0.0, 9.172], [9.172, 9.172, 0.0]], "lowest_form": ["H 0.00 0.00 0.00", "Zr -1.12 1.13 -1.12", "Zr 1.14 -1.12 -1.12", "Zr -1.13 -1.13 1.14", "Zr 1.14 1.14 1.14", "N 1.23 -1.22 1.23", "N -1.23 -1.23 -1.23", "N -1.22 1.23 1.23", "N 1.23 1.23 -1.22", "N -3.42 1.15 -1.14", "N -1.14 1.15 -3.42", "N -3.42 -1.14 1.15", "N 1.15 -1.14 -3.42", "N 1.15 -3.42 -1.14", "N -1.14 -3.42 1.15", "N -1.14 3.43 -1.14", "N -1.14 -1.14 3.43", "N 3.43 -1.14 -1.14", "N 1.15 1.15 3.43", "N 3.43 1.15 1.15", "N 1.15 3.43 1.15", "Zr -3.45 -1.14 -1.14", "Zr -1.14 -1.14 -3.45", "Zr -1.14 -3.45 -1.14", "Zr -3.45 1.16 1.16", "Zr 1.16 1.16 -3.45", "Zr 1.16 -3.45 1.16", "Zr -1.15 3.46 1.16", "Zr 1.16 3.46 -1.15", "Zr 3.46 -1.15 1.16", "Zr 1.16 -1.15 3.46", "Zr -1.15 1.16 3.46", "Zr 3.46 1.16 -1.15"], "highest_saddle": ["H 0.00 0.00 0.00", "Zr 0.00 1.20 -1.21", "Zr 0.00 -1.21 1.20", "N 0.00 1.33 1.33", "N 0.00 -1.33 -1.33", "Zr -2.28 1.15 1.15", "Zr 2.28 1.15 1.15", "Zr 2.28 -1.15 -1.15", "Zr -2.28 -1.15 -1.15", "N -2.29 1.15 -1.15", "N 2.29 1.14 -1.15", "N 2.29 -1.15 1.15", "N -2.29 -1.15 1.15", "N 0.00 3.45 -1.15", "N 0.00 -1.15 3.45", "N 0.00 1.14 -3.45", "N 0.00 -3.45 1.14", "Zr 0.00 3.48 1.16", "Zr 0.00 1.16 3.48", "Zr 0.00 -1.16 -3.48", "Zr 0.00 -3.48 -1.16", "Zr 2.29 3.44 -1.15", "Zr 2.29 -1.15 3.44", "Zr -2.29 3.44 -1.15", "Zr -2.29 -1.15 3.44", "Zr -2.29 1.14 -3.44", "N 2.29 3.44 1.15", "Zr -2.29 -3.44 1.14", "N 2.29 1.15 3.44", "Zr 2.29 1.14 -3.44", "N -2.29 3.44 1.15", "Zr 2.29 -3.44 1.14", "N -2.29 1.15 3.44", "N -2.29 -1.15 -3.45", "N -2.29 -3.45 -1.15", "N 2.29 -1.15 -3.45", "N 2.29 -3.45 -1.15"]}, "warnings_in_any_run_including_those_set_aside": {"cutoff_below_recommended": "The cutoff of 420 eV is below the recommended 500 eV.", "barrier_in_doubt": "The path is highest at an end point, so it has no barrier, to the accuracy of force_tolerance.", "neb_end_point": "The last end point is at least 1.052 eV higher than another geometry on the same side of the energy maximum, so the barrier from this end point is underestimated."}, "run_times": ["a stretch of the search, which is many r²SCAN relaxations and elastic bands, in our DFT code, 2 runs (129 atoms): 5,047 to 6,437 s each on 16 vCPUs (AMD EPYC).", "r²SCAN single point, at the higher cutoff and on the finer mesh, in our DFT code, 3 runs (129 atoms): 311 to 343 s each on 16 vCPUs (AMD EPYC)."]}